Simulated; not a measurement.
{"formula": "Y6BiAs3S2", "space_group": "C2/m", "property": "orbital make-up of the electronic states", "method": {"name": "r²SCAN, with Löwdin's projections of the states", "program": "our DFT code", "known_error": "In our tests on 61 crystals, our DFT code and VASP agreed within 0.05 eV on a centre and 1 point on a share nine times in ten, but another choice of orbitals often changes a share by 10 to 60% of itself, and typically moves a centre by 0.1 eV, or by 0.3 for an early metal's d and 0.7 for a metal's p."}, "notes": ["Our DFT code projects the states on free atoms' orbitals, made orthogonal by Löwdin's method, and our own script averages over energy, so counts and shares are approximate.", "A shell's centre is the mean energy of the middle 80% of its filled states, over all its element's atoms, and its marks are the means around their 10% and 90% points. Its count includes its share of the bonds, so a formally empty shell has one too.", "Energies are from the Fermi level, and states are counted down to −17 eV. A shell may have gaps between its marks, so its centre is a mean and needn't be a level. Weight in a distant band can pull a mark far out, and the centre too.", "Densities of states are of both spins, and are converged to about 5%, except beside narrow peaks and in dips. Those at the Fermi level are averaged over about 0.1 eV, so beside a steep edge they take in its tail.", "The rest of the states lies in shells that aren't named, such as most elements' outer s, or in no orbital, as between the atoms. Most metals' empty p shells aren't projected on, so their neighbours' counts and shares take in part of that weight.", "The d shell of Y is wide enough to take in part of the neighbours' states, so its weight in the filled states and at the Fermi level can be too high.", "These states are calculated without spin–orbit coupling, which would split Bi 6p."], "structure": {"cell": {"a": 17.929, "b": 4.115, "c": 8.257, "beta": 103.33}, "sites": [["Y", "4i", 0.1672, 0, 0.5847], ["Y", "4i", 0.1737, 0, 0.0852], ["Y", "4i", 0.4988, 0, 0.7325], ["Bi", "2a", 0, 0, 0], ["As", "2c", 0, 0, 0.5], ["As", "4i", 0.3347, 0, 0.1698], ["S", "4i", 0.3301, 0, 0.662]], "relaxed_in": "r²SCAN", "starting_structure": "a calculated one from the Alexandria database"}, "values": {"filled_shells": {"Y 4d": {"electrons_per_atom": 2.0, "centre_eV": null, "lower_mark_eV": null, "upper_mark_eV": -0.8}, "Bi 6s": {"electrons_per_atom": 1.5, "centre_eV": -11.37, "lower_mark_eV": -11.9, "upper_mark_eV": -10.6}, "Bi 6p": {"electrons_per_atom": 3.8, "centre_eV": -2.69, "lower_mark_eV": -4.4, "upper_mark_eV": -1.5}, "As 4s": {"electrons_per_atom": 1.5, "centre_eV": -11.32, "lower_mark_eV": -11.7, "upper_mark_eV": -10.9}, "As 4p": {"electrons_per_atom": 4.0, "centre_eV": -3.25, "lower_mark_eV": -4.5, "upper_mark_eV": -2.3}, "S 3p": {"electrons_per_atom": 4.8, "centre_eV": -5.02, "lower_mark_eV": -5.7, "upper_mark_eV": -3.7}}, "states_at_the_fermi_level_per_eV_per_atom": 0.28, "mean_states_per_eV_per_atom_in_ranges_from_the_fermi_level": {"−1.5 to 0 eV": 0.15, "−0.3 to 0 eV": 0.25, "0 to 0.3 eV": 0.29, "0 to 1.5 eV": 0.48}, "shares_at_the_fermi_level_percent": {"Y 4d": 81, "As 4p": 6, "Bi 6p": 4, "S 3p": 3, "the rest": 5}, "states_at_the_fermi_level_per_eV_per_atom_of_its_element": {"Y 4d": 0.45, "Bi 6s": 0.003, "Bi 6p": 0.12, "As 4s": 0.003, "As 4p": 0.07, "S 3p": 0.054}}, "ground_state": {"method": "r²SCAN", "program": "our DFT code", "energy_above_hull_meV_per_atom": 50, "magnetic_order": "none"}, "notes_on_the_results": {"notes": ["Part of Y 4d lies far down, among the s bands, which pull its lower mark down to −9.7 eV, and can pull its centre too, which comes out at −3.62 eV, so neither is given as a value.", "Within 1.5 eV of the Fermi level the density of states, per eV and atom and averaged over about 0.1 eV, is highest (0.77) at the upper end of that range. Within 1.5 eV of the Fermi level it is lowest (0.080) at −1.00 eV."]}, "run_times": {"this_property": ["Our DFT code, r²SCAN single point with density of states (12 atoms, 405 k-points, 2,048-point k-mesh for the density of states): 92 s on 16 vCPUs (AMD EPYC)."]}}